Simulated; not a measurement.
{"formula": "Zn3Sb2", "space_group": "C2/m", "property": "surface energy and work function", "of": {"face": "(1 0 0)", "termination": "Zn, with ZnSb at 1.08 Å beneath it as cut"}, "method": {"name": "r²SCAN+rVV10 on a slab", "program": "our DFT code", "known_error": "In our r²SCAN tests, work functions were 0.2 eV too low on average and up to 0.7 (37 faces of 16 crystals), and five elements' mean surface energies within 21% of measurement; compounds' are untested."}, "notes": ["The surface stress is rough: in our test on one face of a metal, it went from 0.8 to 1.9 N/m with the mesh and the thickness.", "The slab is bare and stoichiometric. A learned potential (PET-OMat) chose its cut and starting positions, from which r²SCAN+rVV10 relaxed it. A reconstruction may have been missed, and no other thickness was tried.", "The values leave out spin–orbit coupling."], "caution": "The crystal's structure or ground state is in some doubt; see the notes after the results.", "values": {"surface_energy_J_per_m2": 0.63, "work_function_eV": 3.84, "tensile_surface_stress_averaged_over_directions_N_per_m": -0.1, "outer_atoms_move_out_from_slab_middle_A": {"Zn": -0.32}}, "structure": {"cell": {"a": 16.453, "b": 4.404, "c": 7.574, "beta": 115.76}, "sites": [["Zn", "4i", 0.0398, 0, 0.3827], ["Zn", "4i", 0.2109, 0, 0.547], ["Zn", "4i", 0.3622, 0, 0.0239], ["Sb", "4i", 0.1382, 0, 0.8018], ["Sb", "4i", 0.3894, 0, 0.7106]], "relaxed_in": "r²SCAN+rVV10", "starting_structure": "a calculated one from the Open Quantum Materials Database", "slab": {"atoms": 20, "thickness_A": 14.8, "surface_cell": {"a": 4.4, "b": 7.57, "gamma": 90.0}}}, "ground_state": {"method": "r²SCAN+rVV10", "program": "our DFT code", "energy_above_hull_meV_per_atom": 23, "magnetic_order": "none"}, "notes_on_the_results": {"notes": ["The cut breaks 6.0 Zn–Sb (2.64 Å) and 6.0 Zn–Zn (2.79 Å) bonds per nm², besides 6.0 Zn–Sb (3.32 Å) contacts, for the two new faces together.", "Another cut of this face gives 0.65 J/m².", "The remaining notes are on the crystal's structure and ground state.", "Only estimates put some other structures of this formula higher, so one may still be lower. They rest partly on stored DFT results in ABINIT's r²SCAN and our DFT code's r²SCAN, shifted by a fit to the scale of our DFT code's r²SCAN+rVV10, and partly on a structure that a learned potential relaxed, and DFT didn't.", "The ground state's bands, in r²SCAN+rVV10, touch or overlap only slightly, and that functional can close a real gap."]}, "run_times": {"this_property": ["The learned potential PET-OMat, first guess at the structure, which DFT may not use (10 atoms): 9 s on 4 vCPUs (AMD EPYC).", "The learned potential PET-OMat, screening and relaxations of candidate slabs, 3 runs (at most 112 atoms): from 56 s (1 face) to 5.4 min (15 faces) on 16 vCPUs (AMD EPYC), summing to 7.5 min.", "Our DFT code, r²SCAN+rVV10 relaxation in a fixed cell, 4 runs (cell with vacuum): from 29 s (20 atoms, 45 k-points, 6 steps) to 92 s (30 atoms, 25 k-points, 11 steps) on 16 vCPUs (AMD EPYC), summing to 3.4 min.", "Our DFT code, r²SCAN+rVV10 single point, 7 runs: from 30 s (10 atoms, 896 k-points) to 56 s (30 atoms, 56 k-points, cell with vacuum) on 16 vCPUs (AMD EPYC), summing to 4.5 min.", "Our DFT code, r²SCAN+rVV10 single point with band energies, 2 runs (cell with vacuum): 60 s (20 atoms, 91 k-points, bands at 32 k-points) and 74 s (30 atoms, 56 k-points, bands at 20 k-points) on 16 vCPUs (AMD EPYC).", "Together these used 4.7 vCPU-hours.", "These runs were for 4 cuts of its faces together."]}}